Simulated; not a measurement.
{"series": "ZrO2 with n Ca on cation sites and n anion vacancies, in a cell of 32 formula units, as a (001) film at +2% strain", "what_changes": "the number n", "about": "These values are gathered from the members' own records, and the series may have further members that aren't given here. A pair of members is compared in the methods that have both. The methods disagree on it if two put it in opposite orders, each by more than any stated margin, and it's otherwise too close to tell if one is within that margin. Signs are counted likewise. A percentage is null where the mean size is within the margin. Agreement between methods doesn't show that they're right.", "quantities": [{"quantity": "the monoclinic (P2₁/c) phase's energy over that of the polar phase in the film's named orientation, in meV per formula unit", "methods_and_checks": ["DFT, from structures that the learned potential PET-MAD proposed. Each semilocal functional has its own relaxations, and any other method is a single point on those of r²SCAN+rVV10. A film is a bulk cell, strained from its own composition's stress-free polar phase. This phase takes its lowest orientation on that plane in r²SCAN+rVV10, while the polar one that it's set against isn't turned. The other methods mostly keep that orientation, which needn't be their lowest. The nearest checks against measurements follow, for r²SCAN+rVV10. The tetragonal phase's energy over the monoclinic's at 0 K, against the heats of that change in hot HfO2 and ZrO2: 28% too high on 2 values (mark 30%); the change is 98% off. This missed our marks. Whether the dopants with which one lab found a high remanent polarisation (Y, La, Sr, Ba, Nd, Sm and Er) favour polar over monoclinic HfO2, at 6.25%, more than those with a low one (Al, Ga, In, Mg, Co and Ni): 42 of 42 pairs go the right way. This met our marks. The order within either group wasn't tested. Which way HfO2's phases move with more Y, Sr, Ba, Mg or Ce, against experiment: 5 of 6 go the right way. This met our marks. The wrong one is Mg's."], "members": [{"member": "n = 0 (Zr32O64)", "r²SCAN+rVV10": -64.8, "r²SCAN": -81.5, "PBEsol": -83.5, "LDA": -71.6, "HSE06": -100.4, "RPA@r²SCAN": -81.3}, {"member": "n = 1 (Zr31CaO63)", "r²SCAN+rVV10": -59.0, "r²SCAN": -74.8, "PBEsol": -76.5, "LDA": -65.1, "HSE06": -93.0}, {"member": "n = 2 (Zr30Ca2O62)", "note": "The polar phase isn't kept in LDA. Its own record lists a doubt. The cell that is listed as the polar phase is strongly distorted, and lies 40% of the way to the tetragonal phase.", "r²SCAN": -67.0, "PBEsol": -66.9, "HSE06": -81.7}]}, {"quantity": "the tetragonal (P4₂/nmc) phase's energy over that of the polar phase in the film's named orientation, in meV per formula unit", "methods_and_checks": ["DFT, from structures that the learned potential PET-MAD proposed. Each semilocal functional has its own relaxations, and any other method is a single point on those of r²SCAN+rVV10. A film is a bulk cell, strained from its own composition's stress-free polar phase. This phase takes its lowest orientation on that plane in r²SCAN+rVV10, while the polar one that it's set against isn't turned. The other methods mostly keep that orientation, which needn't be their lowest. The nearest checks against measurements follow, for r²SCAN+rVV10. The tetragonal phase's energy over the monoclinic's at 0 K, against the heats of that change in hot HfO2 and ZrO2: 28% too high on 2 values (mark 30%); the change is 98% off. This missed our marks. Whether the dopants with which one lab found a high remanent polarisation (Y, La, Sr, Ba, Nd, Sm and Er) favour polar over monoclinic HfO2, at 6.25%, more than those with a low one (Al, Ga, In, Mg, Co and Ni): 42 of 42 pairs go the right way. This met our marks. The order within either group wasn't tested. Which way HfO2's phases move with more Y, Sr, Ba, Mg or Ce, against experiment: 5 of 6 go the right way. This met our marks. The wrong one is Mg's."], "members": [{"member": "n = 0 (Zr32O64)", "note": "Its own record lists a doubt. The cell that is listed as tetragonal is so only on average. It has distorted with the cell's own period, and only 0% of the Hf and Zr that could have eight bonds keep them. An undistorted tetragonal phase would lie higher. In PBEsol, the tetragonal phase distorted past our own limits for counting it as that phase. The single point of the tetragonal phase gave no value in RPA.", "r²SCAN+rVV10": -13.9, "r²SCAN": -30.3, "LDA": -19.2, "HSE06": -47.5}, {"member": "n = 1 (Zr31CaO63)", "note": "No value, as the tetragonal phase relaxed to a structure nearer to the monoclinic phase."}, {"member": "n = 2 (Zr30Ca2O62)", "note": "The polar phase isn't kept in LDA. Its own record lists a doubt. The cell that is listed as the polar phase is strongly distorted, and lies 40% of the way to the tetragonal phase. The cell that is listed as tetragonal is so only on average. It has distorted with the cell's own period, and only 36% of the Hf and Zr that could have eight bonds keep them. An undistorted tetragonal phase would lie higher.", "r²SCAN": 13.8, "PBEsol": 7.7, "HSE06": 13.1}]}, {"quantity": "the best-oriented polar phase's energy over that of the polar phase in the film's named orientation, in meV per formula unit", "methods_and_checks": ["DFT, from structures that the learned potential PET-MAD proposed. Each semilocal functional has its own relaxations, and any other method is a single point on those of r²SCAN+rVV10. A film is a bulk cell, strained from its own composition's stress-free polar phase. This phase takes its lowest orientation on that plane in r²SCAN+rVV10, while the polar one that it's set against isn't turned. The other methods mostly keep that orientation, which needn't be their lowest. The nearest checks against measurements follow, for r²SCAN+rVV10. The tetragonal phase's energy over the monoclinic's at 0 K, against the heats of that change in hot HfO2 and ZrO2: 28% too high on 2 values (mark 30%); the change is 98% off. This missed our marks. Whether the dopants with which one lab found a high remanent polarisation (Y, La, Sr, Ba, Nd, Sm and Er) favour polar over monoclinic HfO2, at 6.25%, more than those with a low one (Al, Ga, In, Mg, Co and Ni): 42 of 42 pairs go the right way. This met our marks. The order within either group wasn't tested. Which way HfO2's phases move with more Y, Sr, Ba, Mg or Ce, against experiment: 5 of 6 go the right way. This met our marks. The wrong one is Mg's."], "members": [{"member": "n = 0 (Zr32O64)", "r²SCAN+rVV10": -11.3, "r²SCAN": -11.4, "PBEsol": -10.3, "LDA": -9.6, "HSE06": -12.4, "RPA@r²SCAN": -14.8}, {"member": "n = 1 (Zr31CaO63)", "r²SCAN+rVV10": -14.4, "r²SCAN": -14.2, "PBEsol": -13.4, "LDA": -13.2, "HSE06": -15.1}, {"member": "n = 2 (Zr30Ca2O62)", "note": "The polar phase isn't kept in LDA. Its own record lists a doubt. The cell that is listed as the polar phase is strongly distorted, and lies 40% of the way to the tetragonal phase.", "r²SCAN": -18.8, "PBEsol": -17.0, "HSE06": -19.7}]}, {"quantity": "the polar phase's gap, in eV", "methods_and_checks": ["DFT, from structures that the learned potential PET-MAD proposed. Each semilocal functional has its own relaxations, and any other method is a single point on those of r²SCAN+rVV10. A film is a bulk cell, strained from its own composition's stress-free polar phase. The gap counts a defect's level. The nearest checks against measurements follow. The HSE06 gap, against a film of Hf0.5Zr0.5O2: 6% too high on 1 value (mark 10%). This met our marks."], "members": [{"member": "n = 0 (Zr32O64)", "r²SCAN+rVV10": 4.4, "r²SCAN": 4.44, "PBEsol": 3.88, "LDA": 3.87, "HSE06": 5.52, "G₀W₀@r²SCAN": 5.74}, {"member": "n = 1 (Zr31CaO63)", "r²SCAN+rVV10": 3.85, "r²SCAN": 3.93, "PBEsol": 3.47, "LDA": 3.41, "HSE06": 4.98}, {"member": "n = 2 (Zr30Ca2O62)", "note": "The polar phase isn't kept in LDA. Its own record lists a doubt. The cell that is listed as the polar phase is strongly distorted, and lies 40% of the way to the tetragonal phase.", "r²SCAN+rVV10": 4.14, "r²SCAN": 4.17, "PBEsol": 3.68, "HSE06": 5.27}], "agreement": {"margin": 0.03, "all methods": {"on_each_member's_sign": {"agree": 3, "disagree": 0}, "on_each_pair's_order": {"agree": 3, "disagree": 0}}, "r²SCAN against r²SCAN+rVV10": {"on_each_member's_sign": {"agree": 3, "disagree": 0}, "on_each_pair's_order": {"agree": 3, "disagree": 0}, "mean_difference": 0.05, "mean_absolute_difference_as_percent_of_the_mean_size": 1.2, "mean_absolute_difference_in_changes_between_members_as_percent_of_their_mean_size": 9.1}, "PBEsol against r²SCAN+rVV10": {"on_each_member's_sign": {"agree": 3, "disagree": 0}, "on_each_pair's_order": {"agree": 3, "disagree": 0}, "mean_difference": -0.453, "mean_absolute_difference_as_percent_of_the_mean_size": 11.0, "mean_absolute_difference_in_changes_between_members_as_percent_of_their_mean_size": 25.5}, "HSE06 against r²SCAN+rVV10": {"on_each_member's_sign": {"agree": 3, "disagree": 0}, "on_each_pair's_order": {"agree": 3, "disagree": 0}, "mean_difference": 1.13, "mean_absolute_difference_as_percent_of_the_mean_size": 27.3, "mean_absolute_difference_in_changes_between_members_as_percent_of_their_mean_size": 1.8}, "LDA against r²SCAN+rVV10": {"on_each_member's_sign": {"agree": 2, "disagree": 0}, "on_each_pair's_order": {"agree": 1, "disagree": 0}, "mean_difference": -0.485, "mean_absolute_difference_as_percent_of_the_mean_size": 11.8, "mean_absolute_difference_in_changes_between_members_as_percent_of_their_mean_size": 16.4}}}, {"quantity": "the barrier to uniform reversal by the tetragonal structure, in meV per formula unit", "methods_and_checks": ["DFT, from structures that the learned potential PET-MAD proposed. Each semilocal functional has its own relaxations, and any other method is a single point on those of r²SCAN+rVV10. A film is a bulk cell, strained from its own composition's stress-free polar phase. A barrier is its top over the starting state, so it leaves out the larger climb from any lower structure on the way. Barriers have no measured values. The nearest checks against measurements follow, for r²SCAN+rVV10. The steepest slope of a uniform reversal's energy against its polarisation, on the route where it's least, against the coercive fields along c of (111) HfO2 films with Ce, Y or Zr: 7.7 times as large on 5 values (mark 50%). This missed our marks. Films switch by nuclei and moving walls."], "members": [{"member": "n = 0 (Zr32O64)", "note": "Its own record lists a doubt. In r²SCAN the band by the tetragonal structure falls into another phase, and has its top between two forms of that, so its top (31.4 meV per formula unit) isn't counted as this route's barrier. In PBEsol the band by the tetragonal structure falls into another phase, and has its top between two forms of that, so its top (40.5 meV per formula unit) isn't counted as this route's barrier.", "r²SCAN+rVV10": 40.3, "LDA": 45.2, "HSE06": 41.1, "RPA@r²SCAN": 47.7}, {"member": "n = 1 (Zr31CaO63)", "note": "Its own record lists a doubt. In r²SCAN the band by the tetragonal structure settled on another way than in r²SCAN+rVV10, so its top (30.5 meV per formula unit) isn't counted as this route's barrier. In PBEsol the band by the tetragonal structure settled on another way than in r²SCAN+rVV10, so its top (33.2 meV per formula unit) isn't counted as this route's barrier. In LDA the band by the tetragonal structure settled on another way than in r²SCAN+rVV10, so its top (31.5 meV per formula unit) isn't counted as this route's barrier.", "r²SCAN+rVV10": 31.0, "HSE06": 31.7}, {"member": "n = 2 (Zr30Ca2O62)", "note": "No value, as the reversed state relaxed to a structure nearer to the tetragonal phase."}], "agreement": {"margin": 2.0, "all methods": {"on_each_member's_sign": {"agree": 2, "disagree": 0}, "on_each_pair's_order": {"agree": 1, "disagree": 0}}, "HSE06 against r²SCAN+rVV10": {"on_each_member's_sign": {"agree": 2, "disagree": 0}, "on_each_pair's_order": {"agree": 1, "disagree": 0}, "mean_difference": 0.75, "mean_absolute_difference_as_percent_of_the_mean_size": 2.1, "mean_absolute_difference_in_changes_between_members_as_percent_of_their_mean_size": 1.1}}}, {"quantity": "the barrier to uniform reversal across the cation planes, in meV per formula unit", "methods_and_checks": ["DFT, from structures that the learned potential PET-MAD proposed. Each semilocal functional has its own relaxations, and any other method is a single point on those of r²SCAN+rVV10. A film is a bulk cell, strained from its own composition's stress-free polar phase. A barrier is its top over the starting state, so it leaves out the larger climb from any lower structure on the way. Barriers have no measured values. The nearest checks against measurements follow, for r²SCAN+rVV10. The steepest slope of a uniform reversal's energy against its polarisation, on the route where it's least, against the coercive fields along c of (111) HfO2 films with Ce, Y or Zr: 7.7 times as large on 5 values (mark 50%). This missed our marks. Films switch by nuclei and moving walls."], "members": [{"member": "n = 0 (Zr32O64)", "r²SCAN+rVV10": 137.0, "r²SCAN": 157.2, "PBEsol": 140.4, "LDA": 126.2, "HSE06": 180.5, "RPA@r²SCAN": 146.0}, {"member": "n = 1 (Zr31CaO63)", "r²SCAN+rVV10": 137.8, "r²SCAN": 155.4, "PBEsol": 140.3, "LDA": 128.8, "HSE06": 177.1}, {"member": "n = 2 (Zr30Ca2O62)", "note": "The polar phase isn't kept in LDA. Its own record lists a doubt. The cell that is listed as the polar phase is strongly distorted, and lies 40% of the way to the tetragonal phase.", "r²SCAN": 162.4, "PBEsol": 148.6, "HSE06": 180.7}]}, {"quantity": "the polarisation that reverses by the tetragonal structure, in μC/cm²", "methods_and_checks": ["DFT, from structures that the learned potential PET-MAD proposed. Each semilocal functional has its own relaxations, and any other method is a single point on those of r²SCAN+rVV10. A film is a bulk cell, strained from its own composition's stress-free polar phase. The nearest checks against measurements follow, for r²SCAN+rVV10. The polarisation by the tetragonal route, against spontaneous ones inferred from Y-doped HfO2 films: 12% off on 3 values (mark 20%). This met our marks. That polarisation, against √3 times the remanent one of (111) HfO2 films with Ce, Y or Zr: 2.1 times as large on 5 values (mark 20%); the changes are 46% off; 2 of 2 go the right way. This missed our marks. A remanent value counts only the part of a film that is polar and switches."], "members": [{"member": "n = 0 (Zr32O64)", "r²SCAN+rVV10": 45.5, "r²SCAN": 42.7, "PBEsol": 46.5, "LDA": 50.2}, {"member": "n = 1 (Zr31CaO63)", "r²SCAN+rVV10": 41.3, "r²SCAN": 38.6, "PBEsol": 42.4, "LDA": 45.8}, {"member": "n = 2 (Zr30Ca2O62)", "note": "No value, as the reversed state relaxed to a structure nearer to the tetragonal phase."}], "agreement": {"margin": 0.3, "all methods": {"on_each_member's_sign": {"agree": 2, "disagree": 0}, "on_each_pair's_order": {"agree": 1, "disagree": 0}}, "r²SCAN against r²SCAN+rVV10": {"on_each_member's_sign": {"agree": 2, "disagree": 0}, "on_each_pair's_order": {"agree": 1, "disagree": 0}, "mean_difference": -2.75, "mean_absolute_difference_as_percent_of_the_mean_size": 6.3, "mean_absolute_difference_in_changes_between_members_as_percent_of_their_mean_size": 2.4}, "PBEsol against r²SCAN+rVV10": {"on_each_member's_sign": {"agree": 2, "disagree": 0}, "on_each_pair's_order": {"agree": 1, "disagree": 0}, "mean_difference": 1.05, "mean_absolute_difference_as_percent_of_the_mean_size": 2.4, "mean_absolute_difference_in_changes_between_members_as_percent_of_their_mean_size": 2.4}, "LDA against r²SCAN+rVV10": {"on_each_member's_sign": {"agree": 2, "disagree": 0}, "on_each_pair's_order": {"agree": 1, "disagree": 0}, "mean_difference": 4.6, "mean_absolute_difference_as_percent_of_the_mean_size": 10.6, "mean_absolute_difference_in_changes_between_members_as_percent_of_their_mean_size": 4.8}}}, {"quantity": "the polarisation that reverses across the cation planes, in μC/cm²", "methods_and_checks": ["DFT, from structures that the learned potential PET-MAD proposed. Each semilocal functional has its own relaxations, and any other method is a single point on those of r²SCAN+rVV10. A film is a bulk cell, strained from its own composition's stress-free polar phase. The nearest checks against measurements follow, for r²SCAN+rVV10. The polarisation by the tetragonal route, against spontaneous ones inferred from Y-doped HfO2 films: 12% off on 3 values (mark 20%). This met our marks. That polarisation, against √3 times the remanent one of (111) HfO2 films with Ce, Y or Zr: 2.1 times as large on 5 values (mark 20%); the changes are 46% off; 2 of 2 go the right way. This missed our marks. A remanent value counts only the part of a film that is polar and switches."], "members": [{"member": "n = 0 (Zr32O64)", "r²SCAN+rVV10": 70.0, "r²SCAN": 72.2, "PBEsol": 69.5, "LDA": 67.5}, {"member": "n = 1 (Zr31CaO63)", "r²SCAN+rVV10": 68.3, "r²SCAN": 70.5, "PBEsol": 68.0, "LDA": 66.2}, {"member": "n = 2 (Zr30Ca2O62)", "note": "The polar phase isn't kept in LDA. Its own record lists a doubt. The cell that is listed as the polar phase is strongly distorted, and lies 40% of the way to the tetragonal phase.", "r²SCAN": 76.0, "PBEsol": 75.0}]}]}